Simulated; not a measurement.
{"formula": "TaFe2Pt8", "space_group": "C2/m", "property": "magnetic ground state among collinear orders", "method": {"name": "r²SCAN", "program": "dft", "known_error": "On metals of V to Ni other than oxides and halides in our tests, it told rightly whether a magnet has a net moment or is an antiferromagnet in 82 of 96, made strong magnets' net moments 14% too large on average, and gave moments to 13 of 22 that have no magnetic order. Its competing phases and elements may have used any of our builds. Put on one zero, their energies agreed within 0.13 meV per atom in nine of ten, but about one magnetic run in fifty ended in another state."}, "notes": ["The moments are spins alone, and a site's is that within a sphere whose radius is about 0.4 of its atom's shortest bond.", "A label such as Pt1 counts that element's sites, in the structure's order.", "The values with spin–orbit coupling rest on a further run, with no atom moved and the spins started along c. All the others leave it out.", "The polarisation is averaged over about 0.1 eV.", "Moments that are too large can reverse the polarisation's sign, as they do in iron.", "r²SCAN puts the magnetic metals Cr, Fe and Co too low in energy beside many of their compounds, so one that has been made can seem unstable, most of all where that element is among its competing phases.", "In our tests r²SCAN made most magnetic metals' net moments too large, a few by over half. A weak moment can be several times too large, and even a large one may not be real."], "caution": "Some of these results are doubtful; see the notes after them.", "structure": {"cell": {"a": 14.027, "b": 3.944, "c": 6.267, "beta": 107.53}, "sites": [["Ta", "2a", 0, 0, 0], ["Fe", "4i", 0.2795, 0, 0.3552], ["Pt", "4i", 0.104, 0, 0.4525], ["Pt", "4i", 0.1817, 0, 0.9184], ["Pt", "4i", 0.3603, 0, 0.812], ["Pt", "4i", 0.4564, 0, 0.2732]], "relaxed_in": "r²SCAN", "starting_structure": "a calculated one from the Alexandria database"}, "values": {"magnetic_order": "ferromagnetic", "kind_of_order_is_decided_in_this_method": true, "net_moment_μB_per_formula_unit": 8.01, "magnetisation_T": 0.56, "site_moments_μB": {"Ta": -0.08, "Fe": 3.44, "Pt1": 0.27, "Pt2": 0.2, "Pt3": 0.18, "Pt4": 0.11}, "spin_polarisation_at_fermi_level_percent": 0, "with_spin_orbit": {"sizes_of_spin_moments_μB": {"Fe": 3.43, "Pt": {"from": 0.11, "to": 0.26}}, "net_spin_moment_μB_per_formula_unit": 7.93}, "without_it_on_the_same_k_points": {"sizes_of_spin_moments_μB": {"Fe": 3.44, "Pt": {"from": 0.11, "to": 0.27}}, "net_spin_moment_μB_per_formula_unit": 8.02}, "list_of_orders": [{"order": "parallel spins", "energy_meV_per_magnetic_atom": 0}, {"order": "spins opposed in none of the Fe–Fe pairs at 2.96 Å, none at 4.71 Å, half at 5.90 Å and none at 6.27 Å", "energy_meV_per_magnetic_atom": 18.7}, {"order": "spins opposed in none of the Fe–Fe pairs at 2.96 Å, all at 4.71 Å, none at 5.90 Å and all at 6.27 Å", "energy_meV_per_magnetic_atom": 29}, {"order": "spins opposed in none of the Fe–Fe pairs at 2.96 Å, none at 4.71 Å, all at 5.90 Å and none at 6.27 Å", "energy_meV_per_magnetic_atom": 37}, {"order": "spins opposed in all of the Fe–Fe pairs at 2.96 Å, none at 4.71 Å, none at 5.90 Å and all at 6.27 Å", "energy_meV_per_magnetic_atom": 42}]}, "ground_state": {"method": "r²SCAN", "program": "dft", "energy_above_hull_meV_per_atom": 47}, "notes_on_the_results": {"notes": ["By their coarse meshes of k-points, the list's energies can be several meV off.", "This is the lowest state found from 14 collinear starts. The list's distances and energies, per Fe, are from rougher runs with fewer k-points, on the structure relaxed from parallel spins. With the two compared states relaxed and with the full k-points, the best other state of short period (spins opposed in none of the pairs at 2.96 Å, all at 4.71 Å, none at 5.90 Å and all at 6.27 Å) lies 28 meV per Fe higher. An order that turns over less often, as with two layers up and two down, or unevenly, as with one spin in four, lies closer to parallel spins, at +17.3 meV per Fe with the full k-points, but isn't counted as the best other state. The list leaves out further states, from +70 up."]}}